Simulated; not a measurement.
{"formula": "C15H15N3S", "space_group": "P-1", "property": "spin–orbit splittings at the band edges", "method": {"name": "r²SCAN with spin–orbit coupling", "program": "dft", "known_error": "In our tests on 11 semiconductors with no atom heavier than tellurium, r²SCAN's split-off energies were typically 5% under the measured ones (in Carrier and Wei, arXiv:cond-mat/0403409), while its gaps are usually too narrow, and its spin splittings have had only one test against measurement (Sakano et al., arXiv:1205.3005)."}, "notes": ["The bands, and so the gap, were made self-consistent with spin–orbit coupling, with no atom moved.", "The crystal has an inversion, which with time reversal keeps every level twofold, so no band's spins are split.", "Coordinates of k are in the reciprocal axes of the conventional cell.", "The remaining notes are on the crystal's structure and ground state.", "In a crystal of molecules, the gap in r²SCAN+rVV10 was typically 35 to 45% narrower than by G₀W₀ in our tests."], "values": {"r²SCAN_gap_without_the_coupling_eV": 2.66, "r²SCAN_gap_with_the_coupling_eV": 2.66, "valence_top_at": "near k = (0.04, 0, −0.42)", "conduction_bottom_at": "near k = (0.5, 0.33, −0.12)", "valence_spin_splitting_meV": 0, "valence_spin_splitting_coefficient_α_eV_Å": 0, "conduction_spin_splitting_meV": 0, "conduction_spin_splitting_coefficient_α_eV_Å": 0}, "structure": {"cell": {"a": 5.762, "b": 10.217, "c": 11.341, "alpha": 106.24, "beta": 90.82, "gamma": 87.6}, "sites": [["C", "2i", 0.0266, 0.4596, 0.3344], ["C", "2i", 0.0757, 0.6967, 0.2642], ["C", "2i", 0.1045, 0.3884, 0.7829], ["C", "2i", 0.1306, 0.5074, 0.7478], ["C", "2i", 0.2078, 0.5447, 0.3814], ["C", "2i", 0.2151, 0.806, 0.9962], ["C", "2i", 0.2199, 0.8875, 0.9169], ["C", "2i", 0.2356, 0.6645, 0.3473], ["C", "2i", 0.2773, 0.9908, 0.687], ["C", "2i", 0.4067, 0.7224, 0.0072], ["C", "2i", 0.3888, 0.1968, 0.1415], ["C", "2i", 0.4186, 0.8865, 0.848], ["C", "2i", 0.3959, 0.279, 0.0624], ["C", "2i", 0.4301, 0.7528, 0.3957], ["C", "2i", 0.4327, 0.2651, 0.4967], ["H", "2i", 0.0071, 0.3672, 0.3619], ["H", "2i", 0.0934, 0.7912, 0.2402], ["H", "2i", 0.0594, 0.8075, 0.0492], ["H", "2i", 0.0717, 0.9524, 0.908], ["H", "2i", 0.2289, 0.3604, 0.8451], ["H", "2i", 0.2732, 0.5731, 0.7834], ["H", "2i", 0.2209, 0.094, 0.5598], ["H", "2i", 0.2349, 0.1973, 0.1957], ["H", "2i", 0.2467, 0.3456, 0.0575], ["H", "2i", 0.3286, 0.5171, 0.4452], ["H", "2i", 0.3772, 0.167, 0.4392], ["H", "2i", 0.2759, 0.3296, 0.5269], ["H", "2i", 0.3998, 0.6589, 0.0692], ["H", "2i", 0.416, 0.9777, 0.2274], ["H", "2i", 0.4649, 0.6903, 0.561], ["N", "2i", 0.3361, 0.0812, 0.6253], ["N", "2i", 0.4334, 0.9734, 0.7713], ["N", "2i", 0.4774, 0.8409, 0.3379], ["S", "2i", 0.0294, 0.9078, 0.6493]], "relaxed_in": "r²SCAN+rVV10", "starting_structure": "a measured one from the Crystallography Open Database"}, "ground_state": {"method": "r²SCAN+rVV10", "program": "dft", "energy_above_hull_meV_per_atom": 196, "magnetic_order": "none"}, "notes_on_the_results": {"notes": ["Without the coupling, neither edge is a threefold level that lies clear of the other bands, so no split-off energy is given.", "The remaining notes are on the crystal's structure and ground state.", "Its volume ends 9% smaller than in the measured structure from which it began. The calculation leaves out thermal and zero-point expansion."]}, "run_times": {"this_property": ["r²SCAN single point, 2 runs (68 atoms): 10 s (16 k-points) and 52 s (72 k-points) on 16 vCPUs (Intel Xeon).", "r²SCAN single point with band energies, 3 runs (68 atoms, 16 k-points): from 33 s (bands at 60 k-points) to 61 s (bands at 74 k-points) on 16 vCPUs (Intel Xeon), summing to 2.3 min.", "r²SCAN+SOC single point with band energies (68 atoms, 16 k-points, with a search for the band edges over many further k-points): 1.9 min on 16 vCPUs (Intel Xeon).", "Together these used 84 vCPU-minutes."]}}